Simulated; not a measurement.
{"formula": "Sr2ZnN2", "space_group": "I4/mmm", "property": "phonon spectrum", "method": {"name": "harmonic phonons by finite displacements in r²SCAN", "program": "The DFT code for the forces and phonopy 4.13 for the interpolation, with our own scripts for the force constants and sums", "known_error": "In our tests of r²SCAN on insulators without moments, the highest optical frequency at Γ, without any longitudinal shift, was typically 1.3% from the measured one (91 crystals) and the entropy at 298 K 1.2% (62), with nine in ten within about 6 and 4%, but one soft polar mode was 30% too low."}, "notes": ["The force constants are from frozen waves at 10 distinct wavevectors, on a superlattice that is at least 10 Å across.", "The LO–TO splitting is from Born charges and ε∞ found by perturbation theory with r²SCAN.", "The optical frequencies at Γ are without the shift of the longitudinal modes.", "The sums over the modes are given whether or not the crystal survives to each temperature, and leave out anharmonicity and thermal expansion.", "An instability between the calculated wavevectors could be missed, as could a weak one to a uniform strain.", "The Debye temperature is that of a Debye spectrum with the same mean frequency, and can lie far from the usual one, which rests on the sound waves.", "The dispersion's lines are in the reciprocal axes of the conventional cell, and run from Γ up to the wave that doubles the primitive cell. A point with * is interpolated, which is least sure for the lowest branches, and can make a real mode imaginary. At ζ = 0 the longitudinal modes have their shift for that direction.", "Wavevectors q are in the reciprocal axes of the conventional cell.", "The remaining notes are on the crystal's structure and ground state.", "The gap in r²SCAN is typically 20 to 30% too narrow, by our tests."], "values": {"has_imaginary_modes": false, "highest_frequency_cm-1": 770, "optical_frequencies_at_gamma_cm-1": [112, 112, 134, 134, 169, 196, 200, 200, 259, 259, 662, 670], "highest_longitudinal_frequency_at_gamma_cm-1": 770, "frequencies_at_zone_boundary_cm-1": {"q = (0, 0, 1)": [46, 46, 85, 85, 143, 143, 148, 154, 185, 190, 190, 266, 266, 697, 754], "q = (1/2, 0, 1/2)": [94, 101, 104, 114, 125, 137, 152, 190, 193, 231, 288, 356, 378, 656, 682], "q = (1/2, 1/2, 0)": [98, 99, 125, 127, 143, 147, 161, 168, 172, 265, 288, 310, 323, 639, 669]}, "dispersion_cm-1": {"(ζ, 0, 0)": {"ζ = 0": [0, 0, 0, 112, 112, 134, 158, 169, 196, 200, 200, 259, 391, 662, 670], "ζ = 1/4*": [49, 60, 100, 113, 130, 137, 137, 184, 185, 222, 271, 290, 393, 664, 664], "ζ = 1/2": [101, 102, 104, 108, 125, 141, 143, 187, 198, 231, 288, 352, 381, 656, 682], "ζ = 3/4*": [71, 100, 102, 103, 136, 144, 154, 169, 170, 213, 283, 295, 325, 671, 724], "ζ = 1": [46, 46, 85, 85, 143, 143, 148, 154, 185, 190, 190, 266, 266, 697, 754]}, "(ζ, ζ, 0)": {"ζ = 0": [0, 0, 0, 112, 112, 134, 158, 169, 196, 200, 200, 259, 391, 662, 670], "ζ = 1/8*": [31, 45, 75, 119, 126, 136, 144, 176, 183, 217, 254, 269, 389, 662, 667], "ζ = 1/4": [63, 78, 121, 122, 132, 141, 148, 177, 177, 252, 289, 303, 374, 657, 664], "ζ = 3/8*": [88, 94, 120, 123, 145, 148, 163, 167, 172, 279, 290, 305, 342, 645, 668], "ζ = 1/2": [98, 99, 125, 127, 143, 147, 161, 168, 172, 265, 288, 310, 323, 639, 669]}, "(0, 0, ζ)": {"ζ = 0": [0, 0, 0, 112, 112, 134, 134, 169, 200, 200, 249, 259, 259, 670, 770], "ζ = 1/4*": [14, 14, 41, 108, 108, 136, 136, 168, 198, 198, 243, 260, 260, 674, 768], "ζ = 1/2": [28, 28, 81, 99, 99, 140, 140, 166, 195, 195, 226, 263, 263, 682, 763], "ζ = 3/4*": [41, 41, 90, 90, 120, 142, 142, 163, 192, 192, 202, 265, 265, 692, 757], "ζ = 1": [46, 46, 85, 85, 143, 143, 148, 154, 185, 190, 190, 266, 266, 697, 754]}}, "density_of_states": {"bin_width_cm-1": 40, "percent_of_modes": [0, 4, 20, 22, 14, 4, 5, 9, 6, 3, 0, 0, 0, 0, 0, 0, 9, 3, 1, 0]}, "mean_frequency_cm-1": 247, "mean_frequency_by_element_cm-1": {"Sr": 133, "Zn": 185, "N": 392}, "debye_temperature_of_the_mean_frequency_K": 474, "widest_gap_cm-1": 246, "branch_groups": [{"branches": 13, "range_cm-1": [0, 393], "kinetic_energy_percent": {"Sr": 46, "N": 33, "Zn": 21}}, {"branches": 2, "range_cm-1": [639, 770], "kinetic_energy_percent": {"N": 87, "Zn": 13}}], "zero_point_energy_meV_per_atom": 46.0, "vibrational_free_energy_meV_per_atom": {"50 K": 46, "100 K": 43, "200 K": 27, "298 K": 3, "600 K": -113, "1000 K": -325}, "vibrational_entropy_J_per_K_mol_atoms": {"50 K": 2.4, "100 K": 8.9, "200 K": 20.1, "298 K": 28.3, "600 K": 44.3, "1000 K": 56.7}, "isochoric_heat_capacity_J_per_K_mol_atoms": {"50 K": 5.7, "100 K": 13.0, "200 K": 19.1, "298 K": 21.5, "600 K": 23.9, "1000 K": 24.5}, "isochoric_specific_heat_at_298_K_J_per_g_K": 0.401, "mean_on_site_force_constant_N_per_m": {"Sr": 101, "Zn": 230, "N": 156}, "rms_displacement_along_one_axis_at_298_K_Å": {"Sr": 0.086, "Zn": 0.089, "N": 0.097}, "rms_displacement_along_one_axis_at_0_K_Å": {"Sr": 0.041, "Zn": 0.044, "N": 0.063}, "rms_displacement_by_axis_at_298_K_Å": {"Sr": {"c": 0.086, "perpendicular to c": 0.086}, "Zn": {"c": 0.08, "perpendicular to c": 0.094}, "N": {"c": 0.087, "perpendicular to c": 0.101}}}, "structure": {"cell": {"a": 3.853, "c": 12.773}, "sites": [["Sr", "4e", 0, 0, 0.3415], ["Zn", "2a", 0, 0, 0], ["N", "4e", 0, 0, 0.1425]], "relaxed_in": "r²SCAN", "starting_structure": "a measured one from the Crystallography Open Database"}, "ground_state": {"method": "r²SCAN", "program": "dft", "energy_above_hull_meV_per_atom": 0, "magnetic_order": "none"}, "notes_on_the_results": {"notes": ["The zone's boundary is listed only where a wave doubles the cell. The softest mode there has 86% of its kinetic energy on Sr and 14% on N, and moves the atoms mostly perpendicular to c."]}, "run_times": {"this_property": ["r²SCAN single point, 19 runs: from 7 s (5 atoms, 256 k-points) to 30 s (10 atoms, 128 k-points) on 4 vCPUs (AMD EPYC), summing to 6.6 min.", "r²SCAN single point, 19 runs (20 atoms, 64 k-points): 14 to 24 s each on 16 vCPUs (AMD EPYC), summing to 5.7 min.", "r²SCAN DFPT permittivity and Born charges with their ground state (5 atoms, 243 k-points, further k-points of its own for the field's response): 24 s on 4 vCPUs (AMD EPYC).", "phonopy, phonon spectrum and thermal properties from given force constants (5 atoms): 3 s on 4 vCPUs (Intel Xeon).", "phonopy, phonon density of states from given force constants (5 atoms): 3 s on 4 vCPUs (Intel Xeon).", "phonopy, phonon dispersion from given force constants (5 atoms): 2 s on 4 vCPUs (Intel Xeon).", "Together these used 2.0 vCPU-hours."]}}